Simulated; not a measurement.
{"formula": "MnF4", "space_group": "I4_1/a", "property": "lattice thermal conductivity", "of": {"temperature_K": 300}, "method": {"name": "the phonons' Boltzmann equation with three-phonon, four-phonon and isotope scattering but none by spins, and wave-like tunnelling between branches, on forces from r²SCAN+U", "program": "The DFT code, phono3py 4.13 and FourPhonon 1.3, with our own scripts for the force constants", "known_error": "In our test of r²SCAN near 300 K on 44 crystals that are bonded in three dimensions, it lay typically 13% above single crystals' measured values and 50% above polycrystals', and one in ten was off by a factor of 2. None of those was a metal or a magnet, or held hydrogen."}, "notes": ["The conductivity is a mean over directions, for the perfect lattice as it is at 0 K, whether or not that survives to this temperature.", "The force constants were fitted to the forces in 36 randomly displaced supercells, with Born charges found by perturbation theory with PBEsol+U, on the crystal as relaxed in that, with a U of 3.9 eV on Mn.", "The forces are those of the antiferromagnetic state that was calculated, at 0 K. Heat that the spins carry is left out, and so is their scattering of phonons. That scattering would lower the lattice's part, above all where the spins are disordered. In our test at 300 K, MnF₂, MnO and MnTe, and NiO and Fe₂O₃ with a U, came out at 0.7 to 1.4 times their measured conductivities, but Cr₂O₃ at 3.4 times.", "The strongest bonds set the cubic forces' share, which says little of a loosely held atom.", "The carriers' medians are weighted by the heat that each mode carries, and that of the free path needn't be the product of the other two. These medians follow whichever modes still carry the heat, so more scattering can raise them.", "The carriers' speed along a direction is only its part that way, and the figures that name no direction are of the mean.", "Branches are counted from the lowest at each wavevector.", "The phonons' mesh has 126 wavevectors, and a listed mode's share of the heat is that of all its equivalent wavevectors together. The modes nearest Γ also stand for the longer waves that the mesh misses, so their shares, and those of the lowest frequencies, depend on the mesh. The four-phonon rates are sampled at random, so the lifetime and share of a mode that is scattered mostly that way can be far off.", "Tunnelling between branches is in the conductivity, and is left out of the shares of the heat and of the medians.", "An element's sites are numbered in the order in which the structure lists them.", "The heat capacity and the diffusivity too are the vibrations' alone.", "Wavevectors q are in the reciprocal axes of the conventional cell.", "The remaining notes are on the crystal's structure and ground state.", "In our tests on five chlorides and bromides, the gap in r²SCAN with a U was up to 1.5 eV too narrow. We have tested no fluoride, whose gap may be several eV too narrow.", "r²SCAN+U can choose the wrong magnetic order, or give one to a crystal that really has none."], "caution": "The crystal's structure or ground state is in some doubt; see the notes after the results.", "values": {"conductivity_W_per_m_K": 2.4, "conductivity_by_axis_W_per_m_K": {"a": 3.2, "b": 3.2, "c": 0.96}, "isotopically_pure_conductivity_W_per_m_K": 2.4, "conductivity_in_100_nm_grains_W_per_m_K": 1.9, "conductivity_by_axis_within_one_100_nm_grain_W_per_m_K": {"a": 2.5, "b": 2.5, "c": 0.74}, "frequency_below_which_heat_is_carried_in_100_nm_grains_cm-1": {"50%": 49, "90%": 174}, "percent_of_heat_by_the_lowest_three_branches_in_100_nm_grains": 66, "lattice_thermal_diffusivity_mm2_per_s": 0.91, "isochoric_heat_capacity_MJ_per_m3_K": 2.67, "heat_carriers": {"median_free_path_nm": 24, "median_speed_km_per_s": 2.2, "median_lifetime_ps": 8.8, "percent_of_heat_capacity_that_carries_half_the_heat": 0.59}, "heat_carriers_along_the_best_direction": {"median_speed_km_per_s": 2.0, "median_lifetime_ps": 8.6, "percent_of_heat_capacity_that_carries_half_the_heat": 0.32}, "heat_carriers_along_the_worst_direction": {"median_speed_km_per_s": 1.7, "median_lifetime_ps": 14, "percent_of_heat_capacity_that_carries_half_the_heat": 0.12}, "frequency_below_which_heat_is_carried_cm-1": {"50%": 49, "90%": 128}, "percent_of_heat_by_frequency_cm-1": {"0 to 50": 60, "50 to 100": 27, "100 to 150": 4, "150 to 200": 2, "200 to 250": 1, "250 to 300": 2, "over 300": 4}, "percent_of_heat_by_branch": {"1": 24, "2": 22, "3": 28, "4": 4, "5": 2, "6": 2, "7 to 120": 19}, "modes_that_carry_the_most_heat": [{"branch": 3, "at": "q = (1/3, 0, 0)", "equivalent_wavevectors": 4, "frequency_cm-1": 49, "speed_km_per_s": 4.9, "lifetime_ps": 18, "percent_of_heat": 12.1}, {"branch": 3, "at": "q = (1/3, 0, 1/7)", "equivalent_wavevectors": 8, "frequency_cm-1": 53, "speed_km_per_s": 4.3, "lifetime_ps": 8.2, "percent_of_heat": 6.7}, {"branch": 1, "at": "q = (1/3, 0, 1/7)", "equivalent_wavevectors": 8, "frequency_cm-1": 22, "speed_km_per_s": 2.0, "lifetime_ps": 25, "percent_of_heat": 4.6}, {"branch": 2, "at": "q = (1/3, 0, 0)", "equivalent_wavevectors": 4, "frequency_cm-1": 21, "speed_km_per_s": 2.4, "lifetime_ps": 27, "percent_of_heat": 4.4}, {"branch": 1, "at": "q = (1/3, 0, 0)", "equivalent_wavevectors": 4, "frequency_cm-1": 21, "speed_km_per_s": 2.5, "lifetime_ps": 20, "percent_of_heat": 3.5}, {"branch": 1, "at": "q = (1/3, 1/3, 1/7)", "equivalent_wavevectors": 8, "frequency_cm-1": 29, "speed_km_per_s": 2.2, "lifetime_ps": 16, "percent_of_heat": 3.1}, {"branch": 2, "at": "q = (1/3, 0, 1/7)", "equivalent_wavevectors": 8, "frequency_cm-1": 27, "speed_km_per_s": 2.2, "lifetime_ps": 14, "percent_of_heat": 3.1}, {"branch": 2, "at": "q = (1/3, 1/3, 0)", "equivalent_wavevectors": 4, "frequency_cm-1": 44, "speed_km_per_s": 2.6, "lifetime_ps": 17, "percent_of_heat": 2.6}], "heat_capacity_weighted_anharmonic_linewidth_percent_of_frequency": 2.2, "cubic_forces_at_classical_thermal_displacements_percent_of_harmonic": 17, "four_phonon_percent_of_heat_carrying_phonons_scattering": 19, "tunnelling_percent_of_conductivity": 20}, "structure": {"origin_choice": 2, "cell": {"a": 12.611, "c": 6.061}, "sites": [["Mn", "16f", 0.1203, 0.12, 0.2634], ["F", "16f", 0.0254, 0.3822, 0.2194], ["F", "16f", 0.0296, 0.3612, 0.7993], ["F", "16f", 0.1128, 0.0206, 0.4535], ["F", "16f", 0.1308, 0.017, 0.0264]], "relaxed_in": "r²SCAN+U (U = 1.7 eV on Mn)", "starting_structure": "a calculated one from the Materials Project"}, "ground_state": {"method": "r²SCAN+U", "program": "dft", "energy_above_hull_meV_per_atom": 0, "magnetic_order": "antiferromagnetic", "kind_of_order_is_decided_in_this_method": false}, "notes_on_the_results": {"notes": ["The conductivity would be 20% higher without four-phonon scattering, and 1% lower in the relaxation-time approximation.", "Our own correction for the longest sound waves, which phono3py's mesh samples poorly, gives 16% of the conductivity.", "The grains' walls are taken to scatter every phonon. The conductivity in grains includes 0.47 W/(m K) of tunnelling, which was calculated again with the walls' scattering added to the modes' widths. The values by axis within one grain include tunnelling.", "Tunnelling isn't calculated again for the mean values without four-phonon scattering and with one isotope of each element, but is held at 0.48 W/(m K).", "By the fitted force constants, the lowest optical mode at Γ is 63 cm⁻¹, moving the atoms mostly perpendicular to c, with 99% of its kinetic energy on F (34% on F1 and 32% on F4); and the lowest mode of the waves that double the cell, at q = (1/2, 0, 1/2), is 38 cm⁻¹, with 60% of its kinetic energy on F (17% on F2 and 16% on F3) and 40% on Mn. Under 40 cm⁻¹ the fit can be off by tens of cm⁻¹, and can hide a weak instability. A mode can be low because its atoms are heavy, so these shares needn't show which atom is held most loosely.", "A separate calculation of its harmonic spectrum, by frozen waves, found no imaginary mode at its own wavevectors.", "The remaining notes are on the crystal's structure and ground state.", "The magnetic order is undecided, since the lowest states are too close to rank with confidence.", "The gap depends on the order: in r²SCAN+U and on the same k-points, another state, with a net moment of 3.0 μB per formula unit, has a gap that is 0.26 eV narrower."]}, "run_times": {"this_property": ["Drawing of randomly displaced supercells: 4 s on 4 vCPUs (AMD EPYC).", "r²SCAN+U single point, 40 runs (spin-polarised): from 17 s (120 atoms, 2 k-points) to 89 s (200 atoms, 4 k-points) on 16 vCPUs, summing to 30 min.", "PBEsol+U single point (40 atoms, 24 k-points, spin-polarised): 55 s on 4 vCPUs (AMD EPYC).", "PBEsol+U single point (40 atoms, 81 k-points, spin-polarised): 31 s on 16 vCPUs (AMD EPYC).", "PBEsol+U relaxation, 2 runs (40 atoms, 24 k-points, spin-polarised): 20 s (2 steps) and 36 s (8 steps) on 16 vCPUs (AMD EPYC).", "PBEsol+U single point with band energies, 2 runs (40 atoms, 81 k-points, spin-polarised): 47 s (bands at 16 k-points) and 64 s (bands at 38 k-points) on 16 vCPUs (AMD EPYC).", "PBEsol+U DFPT permittivity and Born charges with their ground state (40 atoms, 32 k-points, further k-points of its own for the field's response, spin-polarised): 74 s on 16 vCPUs (AMD EPYC).", "phono3py and FourPhonon, phonon Boltzmann transport with three-phonon scattering and randomly sampled four-phonon processes, after a fit of force constants to given forces (40 atoms, 126 three-phonon q-points): 7.6 min on 16 vCPUs (AMD EPYC).", "Together these used 11 vCPU-hours."]}}